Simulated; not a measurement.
{"layers_of": "acac", "formula": "C5H7O2", "series": "Only the coverage changes.", "abbreviations": {"acac": "acetylacetonate, C5H7O2"}, "face": "CoSi(100)", "about": "Part of a network of reactions for the thermal atomic layer deposition of CoSi on itself. The slab was cut from the crystal at rev-vdW-DF2's lattice (a = 4.419 Å), and is 7.5 Å thick, with its lowest 50% of atoms held and Co and Si outermost. In rev-vdW-DF2 it had the lowest surface energy, by only 1 to 3%, of 29 endings of 6 low-index faces that aren't polar, each in its smallest cell, at chemical potentials midway between those of the film's equilibria with its two neighbouring solids. In rev-vdW-DF2's tests of this slab with Cl, CO and an adatom, a finer k-mesh than the energies' moved an energy of adsorption by up to 0.008 eV (0.5%), a wider cell (where the site was the same) by 0.005 eV (0.3%), and more held layers by 0.01 eV (0.7%), where the percentages are of those energies' mean size. The clean slab has no moment in rev-vdW-DF2, but r²SCAN+rVV10 has a magnetic state that is 20 meV an atom lower, which isn't used.", "method": "Plane-wave PAW DFT in our DFT code. rev-vdW-DF2 made the structures and vibrations, from starts that learned potentials proposed, and r²SCAN+rVV10, optB88-vdW and RPBE are single points on those structures. optB88-vdW is close kin to rev-vdW-DF2, so their agreement shows little. RPBE has no dispersion, so it binds large fragments too weakly, to the slab and to each other. A star marks what is adsorbed. Energies are electronic, with no zero-point energy unless they say so. PET-MAD ran with D3 dispersion. The slab is Co64Si64, with its lowest 64 atoms held, in a cell of 1.56 nm² by 27.5 Å, with a dipole correction. Its k-mesh is 2×2 shifted for structures and 2×2 shifted for energies, which are extrapolated from a Gaussian smearing of 0.2 eV. Each energy had a search for lower electronic states. rev-vdW-DF2's also tested for a magnet, and the other methods have spin only where it found one. Each layer is the lowest that was found with every copy whole and touching the slab, and with no atom of the slab over about 1.8 Å from its site. It has to repeat with the cell, so an order that doesn't fit is missed. Copies may not come within bonding distance, of about 1.25 single bonds, except by metal, Si or B atoms, or as bare P. Nothing here tests a layer against breaking up, or against a compound of the film. The cell holds only a few copies, and some counts can't pack evenly in it. So where the binding jumps, and by how much, depends on the cell as well as on the ligand. ", "known_errors": ["Against 9 binding energies of H, O and small molecules on Ru, Rh and Ir, derived from measurements, the mean absolute error was 0.33 eV (29% of the mean size) in rev-vdW-DF2, 0.49 (43%) in r²SCAN+rVV10, 0.33 (29%) in optB88-vdW and 0.29 (25%) in RPBE. In rev-vdW-DF2, all of them were too strong. RPBE's error is mostly that of NH₃ and two alkanes, which it binds too weakly or not at all. In rev-vdW-DF2, 7 differences between them of over 0.2 eV (0.61 on average) were 25% off, and 100% had the right sign. So rev-vdW-DF2 missed our pass mark (0.2 eV and 25%, with differences under 50% off and 85% right in sign). Trends between faces are barely tested. No measured case had a halogen, a precursor or a large ligand, or was on Mo or a compound.", "Against the 7 densest layers seen in vacuum on Ru and Rh, the mean absolute error was 0.10 of a layer (17% of the mean size) in rev-vdW-DF2, 0.14 (23%) in r²SCAN+rVV10, 0.10 (17%) in optB88-vdW and 0.08 (14%) in RPBE. Ours end where one more molecule binds by under 30 kT, partly at assumed temperatures, and Cl's and Br's were 56% and 31% too dense in rev-vdW-DF2, though slow sticking may limit the measured ones. Against 2 measured falls of binding with coverage on Ru, the mean absolute error was 0.18 eV (41% of the mean size) in rev-vdW-DF2, 0.15 (34%) in r²SCAN+rVV10, 0.18 (40%) in optB88-vdW and 0.07 (16%) in RPBE. So rev-vdW-DF2 met our pass mark (20% in the layers, and 0.2 eV and 50% in the falls). No measured case was of a large ligand, or on Mo or a compound.", "For 42 random fragments and faces, a search twice as long from another seed differed by 0.010 eV a copy on average over 216 counts (4% of their mean change with coverage), and 0.24 at worst, where no atom of the slab had moved by over 0.8 Å. Where one had, it was 0.037 eV a copy on average over 69 counts (11% of their mean change with coverage), and 0.23 at worst.", "In 54 random cases with no spin in the narrower cells, VASP's r²SCAN+rVV10 gave the changes in a copy's mean energy with coverage within 0.011 eV of this program's on average (2.4% of their mean size), and 0.05 eV at worst."], "search": "At each count the learned potential PET-MAD began 64 to 112 relaxations, of ordered and random arrangements and of changes to the lowest. Another learned potential also ranked the lowest, with short anneals. DFT relaxed up to 5 of each count, and a lower one may exist.", "reaction": "5 CH4(g) + 2 H2O(g) → acac* + 8.5 H2(g)", "how_to_read": "A further copy's energy is the mean for those added since the row before. Structures have z from the clean slab's highest atom, and leave out H. Distances between copies leave out H.", "clean_face_in_rev-vdW-DF2": {"sides_Å": [[12.5, 0.0], [0.0, 12.5]], "repeats_of_its_smallest_cell": 8, "work_function_eV": 4.79, "highest_atoms_Å": "Si 10.94 6.82 -2.17; Si 4.69 6.82 -2.17; Si 7.82 3.70 -2.17; Si 10.94 0.57 -2.17; Si 1.57 3.70 -2.17; Si 4.69 0.57 -2.17; Si 7.82 9.95 -2.17; Si 1.57 9.95 -2.17; Co 8.74 7.79 -2.16; Co 2.49 7.79 -2.16; Co 5.61 4.66 -2.16; Co 8.73 1.54 -2.16; Co 11.86 4.66 -2.16; Co 2.49 1.54 -2.16; Co 5.61 10.91 -2.16; Co 11.86 10.91 -2.16; Co 7.86 5.62 -0.86; Co 1.61 5.62 -0.86; Co 4.73 2.49 -0.86; Co 7.86 11.87 -0.86; Co 10.98 2.49 -0.86; Co 1.61 11.87 -0.86; Co 4.73 8.74 -0.86; Co 10.98 8.74 -0.86; Si 9.98 4.67 -0.64; Si 3.73 4.67 -0.64; Si 6.86 1.55 -0.64; Si 9.98 10.92 -0.64; Si 0.61 1.55 -0.64; Si 3.73 10.92 -0.64; Si 6.86 7.80 -0.64; Si 0.61 7.80 -0.64; Si 9.47 7.20 0.00; Si 3.22 7.20 0.00; Si 6.35 4.07 0.00; Si 9.47 0.95 0.00; Si 0.10 4.07 0.00; Si 3.22 0.95 0.00; Si 6.35 10.32 0.00; Si 0.10 10.32 0.00; Co 11.59 6.20 -0.07; Co 5.34 6.20 -0.06; Co 8.46 3.08 -0.06; Co 11.59 12.45 -0.06; Co 2.21 3.08 -0.06; Co 5.34 12.45 -0.06; Co 8.46 9.32 -0.06; Co 2.21 9.32 -0.06"}, "layers": [{"copies": 1, "per_nm²": 0.6, "each_further_copy_eV": {"rev-vdW-DF2": 3.62, "r²SCAN+rVV10": 4.07, "optB88-vdW": 3.48, "RPBE": 5.96, "range": "2.48 eV, 58% of their mean size (0.59 eV without RPBE)", "signs": "agree"}, "in_rev-vdW-DF2": {"copies_by_their_bonds": {"C to 1 Co (×2); O to 1 Si (×2)": 1}, "bonds_to_the_slab_Å": {"C–Co": "2.10", "O–Si": "1.71 to 1.82"}, "mean_bader_charge_e": -1.43, "work_function_eV": 4.38, "largest_move_of_a_slab_atom_Å": 0.18, "structure_Å": "C 7.95 5.54 3.13; C 7.57 4.32 2.37; O 6.33 4.33 1.89; C 8.48 3.27 2.13; C 8.05 1.92 1.77; C 6.78 1.36 2.38; O 9.05 0.93 1.77"}}, {"copies": 2, "per_nm²": 1.3, "each_further_copy_eV": {"rev-vdW-DF2": 3.53, "r²SCAN+rVV10": 3.98, "optB88-vdW": 3.36, "RPBE": 5.95, "range": "2.59 eV, 62% of their mean size (0.62 eV without RPBE)", "signs": "agree"}, "mean_of_all_copies_eV": {"rev-vdW-DF2": 3.57, "r²SCAN+rVV10": 4.02, "optB88-vdW": 3.42, "RPBE": 5.96}, "in_rev-vdW-DF2": {"copies_by_their_bonds": {"C to 1 Co (×2); O to 1 Si (×2)": 2}, "bonds_to_the_slab_Å": {"C–Co": "2.10", "O–Si": "1.71 to 1.82"}, "to_the_nearest_other_copy_Å": "4.04", "mean_bader_charge_e": -1.46, "work_function_eV": 4.11, "largest_move_of_a_slab_atom_Å": 0.19, "structure_Å": "C 7.95 5.55 3.07; C 7.56 4.30 2.36; O 6.31 4.29 1.90; C 8.46 3.25 2.15; C 8.05 1.90 1.77; C 6.78 1.32 2.37; O 9.06 0.92 1.78; C 1.70 5.54 3.08; C 1.31 4.30 2.36; O 0.05 4.29 1.90; C 2.21 3.25 2.15; C 1.80 1.90 1.77; C 0.53 1.32 2.36; O 2.81 0.93 1.78"}}, {"copies": 3, "per_nm²": 1.9, "each_further_copy_eV": {"rev-vdW-DF2": 3.91, "r²SCAN+rVV10": 4.4, "optB88-vdW": 3.76, "RPBE": 6.6, "range": "2.84 eV, 61% of their mean size (0.64 eV without RPBE)", "signs": "agree"}, "mean_of_all_copies_eV": {"rev-vdW-DF2": 3.68, "r²SCAN+rVV10": 4.15, "optB88-vdW": 3.53, "RPBE": 6.17}, "in_rev-vdW-DF2": {"copies_by_their_bonds": {"C to 1 Co (×3); O to 1 Si (×2)": 1, "C to 1 Co (×2); O to 1 Si (×2)": 1, "C to 1 Co; C to 1 Co and 1 Si; O to 1 Si (×2)": 1}, "bonds_to_the_slab_Å": {"C–Co": "2.07 to 2.17", "C–Si": "2.43", "O–Si": "1.71 to 1.87"}, "to_the_nearest_other_copy_Å": "3.18 to 3.72", "mean_bader_charge_e": -1.53, "work_function_eV": 3.97, "largest_move_of_a_slab_atom_Å": 0.23, "structure_Å": "C 5.43 8.10 2.38; C 4.78 9.16 1.48; O 5.62 10.33 1.58; C 3.37 9.50 1.77; C 2.36 8.52 1.89; C 1.20 8.68 2.84; O 2.73 7.17 1.72; C 8.02 5.54 3.13; C 7.61 4.33 2.39; O 6.36 4.33 1.92; C 8.52 3.28 2.13; C 8.10 1.93 1.80; C 6.85 1.36 2.42; O 9.11 0.95 1.80; C 1.40 5.06 3.69; C 1.15 4.15 2.55; O 0.00 4.25 1.95; C 2.16 3.23 2.12; C 1.78 1.87 1.74; C 0.52 1.25 2.31; O 2.81 0.90 1.77"}}, {"copies": 4, "per_nm²": 2.6, "each_further_copy_eV": {"rev-vdW-DF2": 4.35, "r²SCAN+rVV10": 4.86, "optB88-vdW": 4.0, "RPBE": 6.7, "range": "2.70 eV, 54% of their mean size (0.86 eV without RPBE)", "signs": "agree"}, "mean_of_all_copies_eV": {"rev-vdW-DF2": 3.85, "r²SCAN+rVV10": 4.33, "optB88-vdW": 3.65, "RPBE": 6.3}, "in_rev-vdW-DF2": {"copies_by_their_bonds": {"C to 1 Co (×3); O to 1 Si (×2)": 1, "C to 1 Co (×2); O to 1 Si (×2)": 1, "C to 1 Co; C to 1 Co and 1 Si; O to 1 Si (×2)": 1, "O to 1 Co; O to 1 Si": 1}, "bonds_to_the_slab_Å": {"C–Co": "2.05 to 2.16", "C–Si": "2.40", "O–Co": "1.94", "O–Si": "1.71 to 1.88"}, "to_the_nearest_other_copy_Å": "2.91 to 3.15", "mean_bader_charge_e": -1.37, "work_function_eV": 3.63, "largest_move_of_a_slab_atom_Å": 0.22, "structure_Å": "C 5.45 8.11 2.36; C 4.81 9.17 1.46; O 5.64 10.33 1.55; C 3.40 9.51 1.75; C 2.37 8.54 1.89; C 1.23 8.74 2.84; O 2.73 7.19 1.72; C 7.46 5.09 3.74; C 7.36 4.19 2.56; O 6.21 4.24 1.93; C 8.40 3.32 2.14; C 8.08 1.94 1.77; C 6.84 1.29 2.37; O 9.14 1.01 1.82; C 1.58 4.99 3.69; C 1.28 4.08 2.55; O 0.11 4.19 1.99; C 2.25 3.14 2.11; C 1.82 1.80 1.72; C 0.55 1.21 2.31; O 2.82 0.81 1.73; C 8.79 10.89 3.91; C 9.04 9.73 2.98; O 8.48 9.80 1.85; C 9.89 8.66 3.41; C 9.96 7.41 2.87; C 10.94 6.40 3.36; O 9.16 6.98 1.89"}}, {"copies": 5, "per_nm²": 3.2, "each_further_copy_eV": {"rev-vdW-DF2": 4.83, "r²SCAN+rVV10": 5.43, "optB88-vdW": 4.34, "RPBE": 7.04, "range": "2.70 eV, 50% of their mean size (1.09 eV without RPBE)", "signs": "agree"}, "mean_of_all_copies_eV": {"rev-vdW-DF2": 4.05, "r²SCAN+rVV10": 4.55, "optB88-vdW": 3.79, "RPBE": 6.45}, "in_rev-vdW-DF2": {"copies_by_their_bonds": {"O to 1 Co; O to 1 Si": 3, "C to 1 Co (×3); O to 1 Si (×2)": 1, "C to 1 Co; C to 1 Co and 1 Si; O to 1 Si (×2)": 1}, "bonds_to_the_slab_Å": {"C–Co": "2.05 to 2.15", "C–Si": "2.43", "O–Co": "1.92 to 1.99", "O–Si": "1.71 to 1.86"}, "to_the_nearest_other_copy_Å": "2.80 to 2.97", "mean_bader_charge_e": -1.17, "work_function_eV": 3.31, "largest_move_of_a_slab_atom_Å": 0.23, "structure_Å": "C 5.45 8.08 2.35; C 4.80 9.14 1.45; O 5.62 10.32 1.56; C 3.38 9.47 1.73; C 2.37 8.50 1.88; C 1.21 8.70 2.82; O 2.71 7.15 1.72; C 7.55 5.09 3.72; C 7.43 4.18 2.54; O 6.27 4.24 1.93; C 8.45 3.30 2.13; C 8.09 1.92 1.75; C 6.85 1.31 2.37; O 9.12 0.97 1.78; C 8.84 10.90 3.88; C 9.09 9.74 2.96; O 8.47 9.76 1.87; C 9.97 8.69 3.40; C 10.05 7.42 2.89; C 11.02 6.43 3.46; O 9.27 6.95 1.92; C 12.27 0.22 4.30; C 11.98 0.60 2.88; O 11.77 -0.35 2.05; C 11.96 1.92 2.38; C 12.34 3.16 2.82; C 12.70 3.55 4.22; O 12.38 4.15 1.93; C 3.46 4.63 3.70; C 3.17 3.37 2.93; O 2.60 3.52 1.82; C 3.56 2.13 3.53; C 3.44 0.84 3.06; C 3.87 -0.30 3.94; O 2.96 0.46 1.89"}}, {"copies": 6, "per_nm²": 3.8, "each_further_copy_eV": {"rev-vdW-DF2": 6.89, "r²SCAN+rVV10": 7.36, "optB88-vdW": 6.5, "RPBE": 9.39, "range": "2.89 eV, 38% of their mean size (0.86 eV without RPBE)", "signs": "agree"}, "mean_of_all_copies_eV": {"rev-vdW-DF2": 4.52, "r²SCAN+rVV10": 5.02, "optB88-vdW": 4.24, "RPBE": 6.94}, "in_rev-vdW-DF2": {"copies_by_their_bonds": {"C to 1 Si; O to 1 Co (×2)": 2, "O to 1 Co; O to 1 Si": 2, "C to 1 Co; H to 1 Co; O to 1 Si": 2}, "bonds_to_the_slab_Å": {"C–Co": "2.23", "C–Si": "2.01", "H–Co": "1.79", "O–Co": "1.90 to 2.05", "O–Si": "1.78 to 1.83"}, "to_the_nearest_other_copy_Å": "2.59 to 2.73", "mean_bader_charge_e": -0.8, "work_function_eV": 3.19, "largest_move_of_a_slab_atom_Å": 0.24, "structure_Å": "C -0.41 11.77 4.20; C -0.21 11.58 2.72; O -0.58 12.49 1.95; C 0.44 10.37 2.15; C 1.89 10.26 2.52; C 2.47 10.83 3.76; O 2.66 9.66 1.75; C 5.83 5.52 4.20; C 6.04 5.33 2.72; O 5.67 6.24 1.95; C 6.69 4.12 2.15; C 8.14 4.01 2.52; C 8.72 4.58 3.76; O 8.91 3.41 1.75; C 5.54 0.22 4.36; C 5.90 0.16 2.90; O 4.96 0.00 2.05; C 7.22 0.24 2.40; C 8.43 0.66 2.87; C 8.74 1.05 4.29; O 9.44 0.75 2.04; C -0.71 6.47 4.36; C -0.35 6.41 2.90; O -1.29 6.25 2.05; C 0.97 6.49 2.40; C 2.18 6.91 2.87; C 2.49 7.30 4.30; O 3.19 6.99 2.04; C 10.25 9.16 3.15; C 8.86 8.61 3.21; O 8.56 7.73 4.05; C 7.94 9.18 2.25; C 6.58 9.33 2.55; C 5.91 8.92 3.81; O 5.77 9.91 1.71; C 4.00 2.91 3.15; C 2.61 2.36 3.21; O 2.31 1.48 4.04; C 1.69 2.93 2.25; C 0.33 3.08 2.55; C -0.34 2.67 3.81; O -0.48 3.66 1.71"}}, {"copies": 8, "per_nm²": 5.1, "each_further_copy_eV": {"rev-vdW-DF2": 7.01, "r²SCAN+rVV10": 7.58, "optB88-vdW": 6.67, "RPBE": 9.74, "range": "3.07 eV, 40% of their mean size (0.91 eV without RPBE)", "signs": "agree"}, "mean_of_all_copies_eV": {"rev-vdW-DF2": 5.14, "r²SCAN+rVV10": 5.66, "optB88-vdW": 4.85, "RPBE": 7.64}, "in_rev-vdW-DF2": {"copies_by_their_bonds": {"O to 1 Co": 2, "C to 1 Si; O to 1 Co (×2)": 2, "O to 1 Si": 2, "C to 1 Co and 1 Si; O to 1 Co and 1 Si; O to 1 Si": 1, "C to 1 Co; C to 1 Co and 1 Si; O to 1 Si (×2)": 1}, "bonds_to_the_slab_Å": {"C–Co": "1.99 to 2.08", "C–Si": "1.97 to 2.35", "O–Co": "1.93 to 2.11", "O–Si": "1.67 to 2.06"}, "to_the_nearest_other_copy_Å": "2.57 to 2.88", "mean_bader_charge_e": -0.88, "work_function_eV": 4.99, "moment_of_the_cell_μB": 0.67, "largest_move_of_a_slab_atom_Å": 0.27, "structure_Å": "C 4.82 14.02 4.35; C 5.09 12.86 3.41; O 5.24 13.18 2.14; C 5.23 11.59 3.92; C 5.37 11.11 5.28; C 4.94 11.87 6.52; O 5.86 9.97 5.45; C -1.20 10.96 4.07; C -0.71 11.03 2.66; O -1.00 12.04 1.97; C 0.15 10.00 2.03; C 1.57 10.11 2.52; C 1.89 10.52 3.91; O 2.49 9.84 1.73; C 10.98 7.72 4.03; C 11.41 6.50 3.24; O 11.64 6.74 1.97; C 11.59 5.26 3.82; C 11.66 4.86 5.21; C 11.09 5.68 6.36; O 12.22 3.78 5.48; C 10.73 1.98 3.27; C 9.52 1.14 3.16; O 9.11 0.82 1.91; C 8.70 0.80 4.20; C 8.80 1.09 5.62; C 10.09 1.30 6.38; O 7.73 1.18 6.26; C 5.03 4.98 4.12; C 5.44 4.89 2.67; O 5.19 5.88 1.95; C 6.16 3.74 2.05; C 7.53 3.55 2.65; C 7.78 3.61 4.12; O 8.48 3.32 1.88; C 4.39 8.17 3.30; C 3.06 7.55 3.08; O 2.71 7.26 1.82; C 2.13 7.36 4.06; C 2.20 7.67 5.48; C 3.49 7.72 6.26; O 1.13 7.91 6.08; C 8.35 6.26 3.05; C 8.26 7.58 2.45; O 9.06 7.86 1.35; C 7.40 8.54 2.75; C 7.36 9.74 1.89; C 8.04 10.88 2.58; O 5.98 10.05 1.62; C 1.90 4.84 2.58; C 1.57 3.61 1.85; O 0.19 3.38 1.74; C 2.45 2.51 1.93; C 2.05 1.24 2.50; C 1.37 1.26 3.83; O 2.38 0.20 1.88"}}], "denser_layers": "With 9 copies PET-MAD's relaxations left no such layer: two copies came within bonding distance (29 starts); a copy rose out of contact with the slab (2 starts); one of the slab's atoms left its site (1 start). DFT didn't try that count. So the last row is where the search ended, and a real layer may saturate before or after it.", "whether_the_methods_agree_on_further_copies": {"margin_eV": 0.05, "on_each_member's_sign": {"agree": 7, "disagree": 0}, "on_each_pair's_order": {"agree": 20, "disagree": 0, "too_close_to_tell": 1}}, "notes_on_the_results": {"doubts": ["The layer of 8 has a moment, but r²SCAN+rVV10 would make the whole slab a magnet. So that method ran without spin, and its energy includes rev-vdW-DF2's change with spin, of -0.01 eV."]}, "run_times": ["a search for a fragment's layers with the learned potential PET-MAD (268 atoms): 9,609 s on 16 vCPUs (AMD EPYC).", "anneals by molecular dynamics, and relaxations with a learned potential, and not DFT, 7 runs (142 to 240 atoms): 115 to 144 s each on one shared H100.", "relaxations with a learned potential, and not DFT, 7 runs (142 to 240 atoms): 2 to 6 s each on one shared H100.", "rev-vdW-DF2 relaxation of a slab in our DFT code, 31 runs (128 to 240 atoms): 64 to 1,078 s each on 16 vCPUs (AMD EPYC).", "rev-vdW-DF2 single point on a slab in our DFT code, with a search for lower electronic states, 10 runs (128 to 240 atoms): 39 to 2,999 s each on 16 vCPUs (AMD EPYC).", "r²SCAN+rVV10 single point on a slab in our DFT code, with a search for lower electronic states, 8 runs (128 to 240 atoms): 226 to 444 s each on 16 vCPUs (AMD EPYC).", "optB88-vdW single point on a slab in our DFT code, with a search for lower electronic states, 7 runs (128 to 212 atoms): 64 to 113 s each on 16 vCPUs (AMD EPYC, Intel Xeon).", "RPBE single point on a slab in our DFT code, with a search for lower electronic states, 7 runs (128 to 212 atoms): 42 to 68 s each on 16 vCPUs (AMD EPYC).", "optB88-vdW single point on a slab in our DFT code, with a search for lower electronic states (240 atoms): 809 s on 32 vCPUs (AMD EPYC).", "RPBE single point on a slab in our DFT code, with a search for lower electronic states (240 atoms): 521 s on 32 vCPUs (AMD EPYC)."]}